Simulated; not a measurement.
{"formula": "CsMnO4", "space_group": "Pnma", "property": "Seebeck coefficient against doping and temperature", "of": {"carriers": "electrons"}, "method": {"name": "Boltzmann equation at a constant relaxation time, on r²SCAN's bands with spin–orbit coupling", "program": "The DFT code and BoltzTraP2 26.3.1", "known_error": "In our only tests with gaps over 1 eV in r²SCAN, on three oxides and TiCoSb, whose gaps reach 2.2 eV, it fell short of all 14 measured coefficients, typically by a third. Our checks add no k-points between the lines that a note describes, so a value can occasionally be off by several times what they show, above all where many bands cross near an edge, as in a supercell."}, "notes": ["Each mass is that of one parabolic band with as many electrons and the same conductivity or Seebeck coefficient.", "The values without an axis are for grains of all orientations side by side.", "While one sign of carrier conducts, the coefficient depends on how the relaxation time changes with energy, and not on its length. The second set of values has scattering in proportion to the density of states, which in doped crystals missed measurements by more, nearly always falling short, and sometimes had the wrong sign.", "Doping only moves the Fermi level in the static crystal's bands, which is crude at 10²¹ per cm³. Phonon drag and polarons are left out, and whether the crystal can be so doped or so heated isn't calculated.", "The remaining notes are on the crystal's structure and ground state.", "The gap in r²SCAN is typically 20 to 30% too narrow, by our tests."], "caution": "Some of these results are doubtful; see the notes after them.", "values": {"net_doping_per_cm3": [1e+18, 1e+19, 1e+20, 1e+21], "seebeck_coefficient_microvolt_per_K": {"300 K": [-761, -563, -367, -185], "600 K": [-834, -636, -437, -240], "900 K": [-859, -661, -462, -263]}, "seebeck_coefficient_with_scattering_by_density_of_states_microvolt_per_K": {"300 K": [-651, -453, -258, -86], "600 K": [-767, -569, -371, -180], "900 K": [-816, -618, -419, -223]}, "seebeck_coefficient_by_axis_microvolt_per_K": {"a": {"300 K": [-751, -552, -356, -169], "600 K": [-814, -616, -417, -218], "900 K": [-840, -642, -443, -243]}, "b": {"300 K": [-752, -554, -360, -192], "600 K": [-859, -660, -462, -268], "900 K": [-881, -683, -484, -285]}, "c": {"300 K": [-790, -592, -395, -203], "600 K": [-834, -635, -437, -236], "900 K": [-856, -657, -458, -258]}}, "conductivity_over_relaxation_time_1e18_per_ohm_m_s": {"300 K": [0.0031, 0.03, 0.3, 2.5], "600 K": [0.0017, 0.017, 0.17, 1.5], "900 K": [0.0011, 0.011, 0.11, 1.1]}, "conductivity_over_relaxation_time_by_axis_1e18_per_ohm_m_s": {"a": {"300 K": [0.0041, 0.041, 0.4, 3.4], "600 K": [0.002, 0.02, 0.2, 1.8], "900 K": [0.0012, 0.012, 0.12, 1.1]}, "b": {"300 K": [0.0027, 0.027, 0.26, 2.0], "600 K": [0.0016, 0.016, 0.16, 1.5], "900 K": [0.0012, 0.012, 0.12, 1.2]}, "c": {"300 K": [0.0023, 0.023, 0.23, 2.2], "600 K": [0.0014, 0.014, 0.14, 1.3], "900 K": [0.00094, 0.0094, 0.094, 0.89]}}, "fermi_level_above_the_conduction_band_bottom_eV": {"300 K": [-0.16, -0.1, -0.04, 0.02], "600 K": [-0.4, -0.28, -0.16, -0.04], "900 K": [-0.66, -0.48, -0.3, -0.12]}, "conductivity_mass_in_electron_masses": {"300 K": [9.2, 9.2, 9.5, 11], "600 K": [17, 17, 17, 18], "900 K": [25, 25, 25, 26]}, "seebeck_mass_in_electron_masses": {"300 K": [8.0, 8.0, 8.1, 8.4], "600 K": [7.0, 7.0, 7.0, 6.7], "900 K": [5.7, 5.7, 5.6, 5.4]}, "highest_power_factor_over_relaxation_time_1e10_W_per_m_K2_s": {"300 K": 8.6, "600 K": 8.9, "900 K": 7.4}, "doping_at_that_power_factor_per_cm3": {"300 K": 1e+21, "600 K": 1e+21, "900 K": 1e+21}, "seebeck_coefficient_at_that_power_factor_microvolt_per_K": {"300 K": -185, "600 K": -240, "900 K": -263}, "gap_of_these_bands_eV": 2.44}, "structure": {"cell": {"a": 10.042, "b": 5.742, "c": 7.973}, "sites": [["Cs", "4c", 0.1954, 0.25, 0.1483], ["Mn", "4c", 0.04, 0.25, 0.7103], ["O", "4c", 0.126, 0.25, 0.5424], ["O", "4c", 0.3846, 0.25, 0.8312], ["O", "8d", 0.0751, 0.0238, 0.8184]], "relaxed_in": "r²SCAN", "starting_structure": "a measured one from the Crystallography Open Database"}, "ground_state": {"method": "r²SCAN", "program": "dft", "energy_above_hull_meV_per_atom": 0, "magnetic_order": "none"}, "notes_on_the_results": {"notes": ["The electrons are so heavy that they may hop rather than move in bands, which the calculation assumes.", "The bands have a gap of 2.44 eV, against a gap of 2.44 eV without spin–orbit coupling.", "Within 0.3 eV of their bottom, the conduction bands have minima at Γ (one valley), at the zone-boundary point k = (0, 0.5, 0.5) (one valley, shared by 2 bands, 0.04 eV higher), at the zone-boundary point k = (0, 0, 0.5) (one valley, shared by 2 bands, 0.08 eV higher), at the zone-boundary point k = (0.5, 0.5, 0) (one valley, 0.15 eV higher) and further off at other points. Here k is in the reciprocal axes of the conventional cell. Valleys with a barrier of under 15 meV between them count as one. Where two bands cross, the interpolation can make the crossing look like a valley.", "The sums count the calculated bands' states within 1.2 eV of the band edges, with BoltzTraP2's limit on the Fermi function's argument (fd._FD_XMAX) set to 60. For the second set, our script finds the mean squared velocity at each energy in bins of 0.005 meV, on up to eight randomly shifted k-meshes.", "BoltzTraP2 interpolated the bands from 126 k-points that symmetry leaves distinct, and misses further points near the edges by about 3 meV. The crystal's lattice planes lie up to 10.0 Å apart, so each k-point near a band edge was put on a line of 12 across the zone, at right angles to those planes. As a check, the sums were repeated with lines of half as many, and with a Fourier series that is smoother from one line to the next, each time with other random shifts. That changes the given tables of Seebeck coefficients and conductivities by 4% or less, with a coefficient's size taken as at least 86 μV/K and at most 500.", "The highest power factor is sought among the dopings of 10¹⁷ to 10²¹ per cm³ that give the coefficient the carriers' own sign, and leave the Fermi level within 0.5 eV of the gap. At 300, 600 and 900 K it is still rising at one of those limits."]}, "run_times": {"this_property": ["r²SCAN+SOC single point with band energies, 2 runs (24 atoms, 24 k-points): 16 s (bands at 24 k-points) and 50 s (bands at 44 k-points) on 16 vCPUs.", "r²SCAN+SOC single point with band energies (24 atoms, 24 k-points, bands at 100 k-points): 2.3 min on 16 vCPUs (Intel Xeon).", "BoltzTraP2, band interpolation and Boltzmann transport, 3 runs (24 atoms, 21 bands): from 18 s (70 irreducible k-points) to 21 s (126 irreducible k-points) on 4 vCPUs (AMD EPYC), summing to 58 s.", "BoltzTraP2, band interpolation and search for valleys (24 atoms, 21 bands, 32 irreducible k-points): 2 s on 4 vCPUs (AMD EPYC).", "Together these used 58 vCPU-minutes."]}}